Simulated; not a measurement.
{"formula": "Sb2Se3", "space_group": "Pnma", "property": "the electronic and static permittivities, Born charges and optical vibrations at Γ", "method": {"name": "the dielectric response, starting from the crystal as relaxed in r²SCAN+rVV10", "program": "our DFT code", "run_in": "r²SCAN+rVV10", "as_run": ["Our DFT code calculated the response to a field by perturbation theory in r²SCAN, and the vibrations at Γ from displacements in r²SCAN+rVV10, for the relaxed crystal."], "by_quantity": ["birefringence: r²SCAN, of the electrons alone, at long wavelengths; in size", "electronic permittivity: r²SCAN", "refractive index: r²SCAN, of the electrons alone, at long wavelengths"], "in_general": "Perturbation theory gives the electronic permittivity and, except in most magnets, the Born charges. Where it can't take the ground state's functional, another stands in. Harmonic vibrations give the ions' part. Against measurements, r²SCAN's electronic permittivity was typically 5% off (HSE06's 2%), at worst 31% high or 66% low, and the top frequency 3%. Across 120 crystals, r²SCAN's static permittivity was typically 4% off below 20, and 21% above. Our DFT code gives the electrons' response and force constants. A repeat uses VASP. Our own scripts take slopes where runs give only forces or Berry phases, impose symmetry and sum rules, find the modes, and apply Gonze and Lee's formulas.", "caveats": ["In our tests r²SCAN's ε∞ was 7% above measurement in GaAs, but 29% in Cu₂O, whose band edge has d states."]}, "notes": ["Our DFT code calculated the response to a field by perturbation theory in r²SCAN, and the vibrations at Γ from displacements in r²SCAN+rVV10, for the relaxed crystal."], "caution": "Some of these results are doubtful; see the notes after them.", "structure": {"cell": {"a": 12.01, "b": 3.989, "c": 11.599}, "sites": [["Sb", "4c", 0.0302, 0.25, 0.1708], ["Sb", "4c", 0.3551, 0.25, 0.9615], ["Se", "4c", 0.053, 0.25, 0.6287], ["Se", "4c", 0.2105, 0.25, 0.306], ["Se", "4c", 0.372, 0.25, 0.5541]], "relaxed_in": "r²SCAN+rVV10", "starting_structure": "a measured one from the Crystallography Open Database"}, "values": {"electronic_permittivity": "15.03 (in r²SCAN)", "static_permittivity": 72.6, "refractive_index": "3.877 (in r²SCAN)", "birefringence": "1.109 (in r²SCAN)", "lowest_optical_vibration_at_Γ_in_cm⁻¹": 18, "highest_vibration_at_Γ_without_the_longitudinal_shift_in_cm⁻¹": 230, "highest_vibration_at_Γ_with_the_longitudinal_shift_in_cm⁻¹": 231}, "notes_on_the_results": {"notes": ["Electronic permittivity ε∞, with the ions held: 9.88 along a, 18.08 along b and 17.14 along c, with a mean of 15.03. Well below the gap and above the vibrations, the mean gives a refractive index of 3.877, and the birefringence is 1.109. In r²SCAN, whose gaps are usually too narrow, the least direct gap is only 1.14 eV, so the index and the figures that follow from it may be too large. In our tests r²SCAN's ε∞ was 7% above measurement in GaAs, but 29% in Cu₂O, whose band edge has d states.", "Born charges in e, as means over directions: Sb1 +4.78 (principal values +1.75, +5.49 and +7.10), Sb2 +4.59 (principal values +2.29, +4.36 and +7.13), Se1 −3.22 (principal values −4.33, −4.00 and −1.32), Se2 −2.84 (principal values −3.95, −3.45 and −1.12), Se3 −3.32 (principal values −4.66, −4.02 and −1.27).", "Static permittivity, with the ions free and the cell held: 12.8 along a, 97.4 along b and 108 along c, with a mean of 72.6. Of the 57.6 that the ions add to the mean, 17.1 comes from the vibration at 82 cm⁻¹ (kinetic energy 61% Se and 39% Sb), 15.7 from that at 63 cm⁻¹ (58% Sb and 42% Se) and 11.5 from that at 36 cm⁻¹ (53% Sb and 47% Se). The polar vibrations' mean frequency, weighted by what each adds and taken over inverse squares, is 55 cm⁻¹.", "Optical vibrations at Γ, without the longitudinal shift, run from 18 to 230 cm⁻¹, and number 57. The lowest one's kinetic energy is 58% Sb and 42% Se, and the highest one's 58% Se and 42% Sb. With the field that a long polar wave brings, the highest frequency in any direction is 231 cm⁻¹.", "The lowest frequency is too near zero to tell whether the crystal would distort, since for such a vibration a real one under 20 cm⁻¹ can't be told from an imaginary one."], "on_the_method": {"caveats": ["In r²SCAN, whose gaps are usually too narrow, the least direct gap is only 1.14 eV, so the index and the figures that follow from it may be too large.", "The lowest frequency is too near zero to tell whether the crystal would distort, since for such a vibration a real one under 20 cm⁻¹ can't be told from an imaginary one."]}}, "run_times": {"this_calculation": ["Our DFT code, r²SCAN+rVV10 finite-difference Γ-point phonons with their ground state, 2 runs (20 atoms): 10 min (40 k-points) and 41 min (162 k-points) on 16 vCPUs (AMD EPYC).", "Our DFT code, r²SCAN DFPT permittivity and Born charges with their ground state (20 atoms, 40 k-points, 960-point k-mesh for the field's response in a reduced basis): 16 min on 16 vCPUs (AMD EPYC).", "Together these used 18 vCPU-hours."]}}